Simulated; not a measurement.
{"formula": "Rb3Cu2F6", "space_group": "I4/mmm", "property": "relaxed structure and formation energy", "method": {"name": "r²SCAN", "program": "dft", "known_error": "On oxides and halides in our tests, it missed measured formation enthalpies by 0.07 eV per atom and volumes by 1% on average. Its competing phases and elements may have used any of our builds. Put on one zero, their energies agreed within 0.13 meV per atom in nine of ten, but about one magnetic run in fifty ended in another state."}, "notes": ["A learned potential took the relaxation's first steps, and DFT finished it. No distortion of lower symmetry was looked for, except any that an order of spins or orbitals brings, so the crystal may be unstable against one.", "The hull is built from a list of measured and predicted phases of these elements, in the same method. Most of those were relaxed by a learned potential and then loosely by DFT, which in a few left the potential's cell as it was.", "In our tests the cohesive energies of 22 transition metals missed by 0.4 eV per atom on average, and a compound carries its elements' errors in proportion.", "The states at the Fermi level are averaged over about 0.1 eV.", "A label such as Rb1 counts that element's sites, in the structure's order.", "The formation energy is relative to bcc Rb, fcc Cu and F₂ molecules.", "Our list of phases has no other structure of this formula, so none was compared.", "Without a U, r²SCAN can turn an insulating oxide or halide with moments into a metal.", "r²SCAN can give a metal moments that are too large, or that the real one lacks, and can choose the wrong order."], "caution": "Some of these results are doubtful; see the notes after them.", "values": {"formation_energy_eV_per_atom": -2.344, "energy_above_hull_meV_per_atom": 87, "cohesive_energy_eV_per_atom": 3.74, "band_gap_eV": 0.0, "states_at_fermi_level_per_eV_per_atom": 0.18, "unenhanced_sommerfeld_coefficient_mJ_per_K2_per_mol_of_atoms": 0.42, "density_g_per_cm3": 4.49, "volume_Å3_per_atom": 16.74, "magnetic_order": "ferromagnetic", "kind_of_order_is_decided_in_this_method": false, "net_moment_μB_per_formula_unit": 1.0, "dimensions_of_bonding": 3, "is_polar": false, "nearest_neighbours_Å": {"Cu–F": 2.03, "Rb–F": 2.81}, "neighbours": {"Rb1": "8 F at 2.82 Å [distorted RbF₈ cube]", "Rb2": "9 F (1 at 2.81, 4 at 2.85 and 4 at 3.00 Å)", "Cu": "5 F (4 at 2.03 and 1 at 2.11 Å) [CuF₅ square pyramid]", "F1": "1 Cu at 2.11 Å and 5 Rb (1 at 2.81 and 4 at 2.85 Å)", "F2": "2 Cu at 2.03 Å (165° apart) and 4 Rb (2 at 2.82 and 2 at 3.00 Å)"}, "shortest_distances_of_other_pairs_Å": {"Rb–Cu": 3.46}, "lowest_mixture_of_other_formulas": [{"formula": "Rb2CuF4", "space_group": "Cmce", "share_of_atoms": 0.955, "formation_energy_eV_per_atom": -2.547, "structure_is_by_analogy": true}, {"formula": "Cu", "share_of_atoms": 0.045}], "energy_above_that_mixture_meV_per_atom": 87}, "structure": {"cell": {"a": 4.027, "c": 22.71}, "sites": [["Rb", "2a", 0, 0, 0], ["Rb", "4e", 0, 0, 0.1848], ["Cu", "4e", 0, 0, 0.4015], ["F", "4e", 0, 0, 0.3086], ["F", "8g", 0, 0.5, 0.0871]], "relaxed_in": "r²SCAN", "before_relaxation": {"source": "a calculated one from the Alexandria database", "space_group": "I4/mmm", "cell": {"a": 4.07, "c": 23.21}, "sites": [["Rb", "2a", 0, 0, 0], ["Rb", "4e", 0, 0, 0.1858], ["Cu", "4e", 0, 0, 0.4022], ["F", "4e", 0, 0, 0.3084], ["F", "8g", 0, 0.5, 0.0864]]}}, "notes_on_the_results": {"notes": ["Through its 5 F, Cu shares corners with 4 Cu (Cu–F–Cu 165°). That count leaves out Rb.", "The magnetic order is undecided, since the lowest states are too close to rank with confidence.", "The Cu ions lie on a symmetry axis and, by a rough count from the net moment, may have their d level partly filled, and no run started from a Jahn–Teller distortion that alternates from ion to ion. So r²SCAN could have missed a gap that needs such a distortion, or an order of the orbitals or charges.", "Its electrons could fill whole bands, but these overlap the next by at least 1.53 eV."]}, "run_times": {"relaxation_and_ground_state": ["The learned potential PET-MAD, first guess at the structure, which DFT may not use (11 atoms): 10 s on 4 vCPUs (Intel Xeon).", "r²SCAN single point, 9 runs: from 8 s (11 atoms, 49 k-points, spin-polarised) to 23 s (22 atoms, 50 k-points, spin-polarised, light settings) on 4 vCPUs (Intel Xeon), summing to 2.3 min.", "r²SCAN single point, 8 runs (spin-polarised): from 11 s (22 atoms, 64 k-points, light settings) to 61 s (44 atoms, 72 k-points, light settings) on 16 vCPUs (Intel Xeon), summing to 3.4 min.", "r²SCAN relaxation (11 atoms, 243 k-points, spin-polarised, 5 steps): 6 s on 16 vCPUs (AMD EPYC).", "r²SCAN single point with band energies, 2 runs (11 atoms, 576 k-points, spin-polarised): 12 s (bands at 6 k-points) and 16 s (bands at 106 k-points) on 16 vCPUs (Intel Xeon).", "Together these used 72 vCPU-minutes."]}}